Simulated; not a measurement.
{"formula": "Zr3Ni3Ga8", "space_group": "C2/m", "property": "electric field gradients and quadrupole couplings", "method": {"name": "r²SCAN", "program": "our DFT code", "known_error": "In our tests on 74 crystals, 83 quadrupole couplings of various elements lay typically 10% from the measured ones, and within 25% four times in five, though small ones can be far off."}, "notes": ["The gradients are for atoms at rest. Vzz is the tensor's principal value of largest size. A coupling is the size of eQVzz/h, for the isotope's tabulated quadrupole moment Q (Stone, IAEA, INDC(NDS)-0833, 2021). A site's number counts its element's sites in the structure's order."], "caution": "Some of these results are doubtful; see the notes after them.", "values": {"sites": {"Zr1": {"Vzz_1e21_V_per_m2": -7.74, "asymmetry": 0.89, "isotope": "91Zr", "quadrupole_coupling_size_MHz": 32.9, "highest_NQR_line_MHz": 8.87}, "Zr2": {"Vzz_1e21_V_per_m2": 3.36, "asymmetry": 0.45, "isotope": "91Zr", "quadrupole_coupling_size_MHz": 14.3, "highest_NQR_line_MHz": 4.13}, "Ni1": {"Vzz_1e21_V_per_m2": 1.98, "asymmetry": 0.9, "isotope": "61Ni", "quadrupole_coupling_size_MHz": 7.76, "highest_NQR_line_MHz": 4.37}, "Ni2": {"Vzz_1e21_V_per_m2": -1.66, "asymmetry": 0.47, "isotope": "61Ni", "quadrupole_coupling_size_MHz": 6.51, "highest_NQR_line_MHz": 3.37}, "Ga1": {"Vzz_1e21_V_per_m2": -5.0, "asymmetry": 0.1, "Vzz_axis": "at 58° to its shortest bond (to Ni)", "isotope": "69Ga", "quadrupole_coupling_size_MHz": 20.7, "highest_NQR_line_MHz": 10.4}, "Ga2": {"Vzz_1e21_V_per_m2": 7.82, "asymmetry": 0.43, "Vzz_axis": "at 84° to its shortest bond (to Ni)", "isotope": "69Ga", "quadrupole_coupling_size_MHz": 32.4, "highest_NQR_line_MHz": 16.7}, "Ga3": {"Vzz_1e21_V_per_m2": -0.56, "asymmetry": 0.98, "isotope": "69Ga", "quadrupole_coupling_size_MHz": 2.32, "highest_NQR_line_MHz": 1.33}, "Ga4": {"Vzz_1e21_V_per_m2": -5.54, "asymmetry": 0.05, "Vzz_axis": "along a (towards a neighbouring Ni)", "isotope": "69Ga", "quadrupole_coupling_size_MHz": 22.9, "highest_NQR_line_MHz": 11.5}}}, "structure": {"cell": {"a": 14.861, "b": 4.048, "c": 9.016, "beta": 126.9}, "sites": [["Zr", "2a", 0, 0, 0], ["Zr", "4i", 0.2941, 0, 0.3065], ["Ni", "2c", 0, 0, 0.5], ["Ni", "4i", 0.3498, 0, 0.7035], ["Ga", "4i", 0.1417, 0, 0.8501], ["Ga", "4i", 0.15, 0, 0.4303], ["Ga", "4i", 0.3499, 0, 0.9601], ["Ga", "4i", 0.5004, 0, 0.325]], "relaxed_in": "r²SCAN", "starting_structure": "a calculated one from the Alexandria database"}, "ground_state": {"method": "r²SCAN", "program": "our DFT code", "energy_above_hull_meV_per_atom": 93, "magnetic_order": "none"}, "notes_on_the_results": {"notes": ["By Löwdin's projections, Ga1's p orbital along the axis of Vzz holds 0.84 electrons, and the two across it 0.70 each on average; Ga2's p orbital along the axis of Vzz holds 0.72 electrons, and the two across it 0.89 each on average; Ga4's p orbital along the axis of Vzz holds 0.86 electrons, and the two across it 0.75 each on average. These counts move charge from anions to cations, so they compare only between sites with like neighbours, and to about 0.03 electron. In our tests an imbalance of under 0.2 electron followed the gradient poorly.", "The gradient at Ni1 and Ni2 is less sure than the known error says. In our repeats of gradients over 0.3 × 10²¹ V/m² that passed our other checks, our DFT code's and VASP's sizes differed by over a quarter at 17 of 48 sites of Ni and 12 of 44 of Ir, against 4% of all others.", "At Zr1, Zr2, Ni1 and Ni2, a coarser mesh of k-points may change the gradient by up to a quarter, or by 0.04 × 10²¹ V/m² where it is small.", "Where the asymmetry is near 1, Vzz's sign and axis say little."]}, "run_times": {"this_property": ["Our DFT code, r²SCAN single point with electric field gradients, 2 runs (14 atoms): 26 s (864 k-points) and 27 s (432 k-points) on 16 vCPUs.", "Our DFT code, r²SCAN single point (14 atoms, 432 k-points): 45 s on 16 vCPUs (Intel Xeon).", "Together these used 26 vCPU-minutes."]}}